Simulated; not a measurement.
{"formula": "BiPtSe", "space_group": "P2_13", "property": "phonon-limited electrical resistivity", "method": {"name": "Harmonic phonons and their coupling to the electrons by linear response in PBEsol, with spin–orbit coupling, and then the Boltzmann equation, whose result our own script scales to the converged plasma energy", "program": "dft", "known_error": "In our tests on 16 heavy metals it gave 0.6 to 1.3 times the measured resistivities, and typically 0.85 times."}, "notes": ["The mesh of phonons stands for a supercell 11 Å wide. The electrons' smearing of 0.4 eV, with which the phonons were calculated, can hide a weak charge-density wave. For the sums over the Fermi surface, the phonons and their coupling were interpolated onto a much denser mesh.", "The wire is a square one along an edge of the cubic cell, whose walls scatter every electron diffusely. Wires in other directions may differ: in our two tests on cubic metals, they gave up to 7% more in NiAl, and about twice as much in ReO₃.", "In our tests on 19 superconductors, which were without spin–orbit coupling, λ in PBEsol missed the value inferred from experiment by a factor of 1.4 on average.", "It's in PBEsol since we don't run r²SCAN's linear response with spin–orbit coupling."], "caution": "Some of these results are doubtful; see the notes after them.", "structure": {"cell": {"a": 6.505}, "sites": [["Bi", "4a", 0.3716, 0.3716, 0.3716], ["Pt", "4a", 0.0104, 0.0104, 0.0104], ["Se", "4a", 0.6201, 0.6201, 0.6201]], "relaxed_in": "r²SCAN", "starting_structure": "a calculated one from the Materials Project"}, "values": {"resistivity_300K_microohm_cm": 51, "resistivity_rise_300K_percent_per_K": 0.35, "resistivity_77K_microohm_cm": 10, "resistivity_of_8nm_wire_along_best_of_three_axes_300K_microohm_cm": 86, "current_weighted_mean_free_path_300K_nm": 5.2, "drude_lifetime_300K_fs": 8.6, "electronic_thermal_conductivity_by_wiedemann_franz_300K_W_per_m_K": 14, "plasma_energy_eV": 3.3, "root_mean_square_fermi_speed_1e6_m_per_s": 0.44, "states_of_both_spins_at_fermi_level_per_eV_per_atom": 0.5, "electron_phonon_coupling_lambda": 0.52, "transport_electron_phonon_coupling": 0.5, "phonon_energy_below_which_half_of_the_transport_coupling_lies_meV": 8.7, "phonon_energy_below_which_half_of_the_resistivity_at_77K_lies_meV": 8.0}, "ground_state": {"method": "r²SCAN", "program": "dft", "energy_above_hull_meV_per_atom": 0, "magnetic_order": "none"}, "notes_on_the_results": {"notes": ["The values aren't for the structure given, but for the one to which it relaxes again in PBEsol without spin–orbit coupling, where its volume is 2.7% smaller.", "The density of states is averaged over much less than 0.1 eV, and a mean over that range differs from it.", "In μΩ cm, the resistivity is 1207 times the transport coupling, λ_tr, over the square of the plasma energy in eV, times 0.98 for how fully 300 K excites the phonons, and times 0.96 for the rest: the current favours the states that scatter least, and the bands change within kT of the Fermi level. The rise with temperature and the value at 77 K are by Ziman's formula, which at 77 K lay 10 to 80% above the full Boltzmann equation in our tests.", "The mean free path isn't scaled to the converged plasma energy, and its convergence with the mesh for the Fermi surface wasn't checked. With an eighth of the points on the mesh for the Fermi surface, the resistivity comes out 3% lower, and the wire's differs by 2%. The full mesh's density of states is within 3% of the converged one. The phonons' own mesh wasn't refined. At q = (0.5, 0, 0) and q = (0.5, 0.5, 0.5) in the reciprocal axes of the cell that is given, where a distortion would double the primitive cell, the phonons are merely interpolated, so an instability there could be missed."]}, "run_times": {"this_property": ["PBEsol single point, 2 runs (12 atoms): 4 s (32 k-points) and 18 s (432 k-points) on 4 vCPUs.", "PBEsol relaxation (12 atoms, 128 k-points, 5 steps): 20 s on 4 vCPUs (Intel Xeon).", "PBEsol+SOC DFPT electron–phonon coupling with its ground state, Boltzmann resistivity and Eliashberg equations (12 atoms, 108 k-points, 4-point q-mesh, 2,048-point fine k- and q-mesh): 88 min on 60 vCPUs (Intel Xeon).", "Together these used 88 vCPU-hours."]}}